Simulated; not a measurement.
{"subject": "Segregation of Ag to the coincidence interface of Rh(111) with Al-terminated α-Al2O3(0001)", "series": ["Guests at the coincidence interface of Rh(111) with Al-terminated α-Al2O3(0001), in which the guest changes", "Ag at the interfaces of Rh (fcc), in which the other material or the faces that meet changes"], "method": "Plane-wave PAW r²SCAN, at a cutoff of 540 eV, with no spin–orbit coupling, zero-point energy or entropy. The periodic cell has 164 sites and one guest for every 0.75 nm² of the interface, 9.3 Å from its images. Its size is fixed, and its second interface, whose atoms are held, is 15.2 Å away across the Rh. The learned potential PET-MAD proposed forms at the interface from 19 starts. r²SCAN relaxed 4 of those forms, mostly the likeliest to be lowest. The perfect crystal, in a cell of 108 sites, was searched likewise. The starts had the guest both on sites and in holes, and an atom that it replaces goes to the perfect crystal. A guest beside a vacancy wasn't tried, and a large one may lie lower there. Nor was it tried on the sites of the Al2O3 or inside that, where it may lie lower. Relaxations ran to 0.015 eV/Å, looser than the program's default, on 6 k-points with a Gaussian smearing of 0.25 eV. Each energy is a single point on 33 k-points, at a smearing of 0.15 eV, with a search for lower electronic states, extrapolated to no smearing. In those the program solves a few k-points and interpolates to the rest, which isn't its default, and the search's trials take a coarser mesh. The other cells' meshes are about as dense. The other methods are such single points on r²SCAN's lowest structures, scaled to their own volume of Rh: PBEsol (510 eV, lengths × 0.9943) and RPBE (510 eV, lengths × 1.0142). Neighbours are an element's atoms up to 1.25 times as far as its nearest. A Bader charge is left out where the program warned that the basins are ill-defined. A segregation energy is a form's energy less that of the guest's lowest form in the perfect crystal, so a negative one means that the interface binds it. Whether the guest would dissolve or precipitate isn't tested.", "known_errors": "In our tests on 6 cases at interfaces, twice the area moved the lowest segregation energy by 0.04 eV on average (8% of the mean size, and at most 0.11 eV), and the change in the work of separation by 0.07 eV on average (8% of the mean size, and at most 0.18 eV). Harder searches on other potentials found a form over 0.05 eV lower, in the bulk or at the interface, in none of 20 random cases, and on the faces in 4 of 20. None of those tests had a compound wire or SiO2. ", "lab_check": "Too few measurements could be compared to pass or fail our segregation energies at interfaces. Against the only one, a loosely measured enthalpy at Al's interface with Al₂O₃, r²SCAN bound the guest too weakly, by 57% of the measured size.", "clean_interface": {"method": "r²SCAN", "surface_cells_of_wire_and_partner": [3, 1], "angle_between_their_shortest_lattice_vectors_deg": 30.0, "wire_strain_percent": 0, "partner_principal_strains_percent": [-2.2, -2.2], "wire_thickness_A": 15.2, "partner_thickness_A": 9.7, "wire_atoms_in_a_full_layer": 12, "wire_atoms_added_at_the_interface": 0, "wires_outer_layers": [{"atoms": 12, "spacing_from_the_partners_first_layer_A": 1.94}], "pairs_across_the_interface": {"Rh-Al": {"shortest_A": 2.54, "within_3.16_A": {"pairs_per_nm2": 16.0, "mean_A": 2.54}}, "Rh-O": {"shortest_A": 2.33, "within_2.5_A": {"pairs_per_nm2": 16.0, "mean_A": 2.33}}}, "work_of_separation_J_m2": 1.43, "work_of_parting_one_layer_within_the_wire_J_m2": 4.7, "found_by": "learned potentials' searches over translations and the number of the wire's atoms, with the lowest forms relaxed in r²SCAN. The orientation and termination were chosen, and the interface was kept sharp.", "works_between_the_materials": "They're of this form in a slab with the oxide's far face bare, since a second interface raises them."}, "doubts": ["Some of these results are doubtful; see the notes after them."], "in_the_perfect_crystal": [{"form": "in place of Rh", "r²SCAN": {"site_without_the_guest": {"neighbours": "12 Rh at a mean 2.69 Å", "Voronoi_volume_A3": 13.7}, "guest_to_neighbours_A": {"Rh": [2.73, 2.73, 2.73, 2.73, 2.73, 2.73, 2.73, 2.73, 2.73, 2.73, 2.73, 2.73]}, "guest_Voronoi_volume_A3": 14.4, "largest_move_of_the_host_A": 0.04, "guest_Bader_charge_e": 0.06}}], "at_the_interface": [{"form": "in place of Rh, 1.0 Å from the plane (the tightest site)", "such_places_per_nm2": 15.99, "r²SCAN": {"site_without_the_guest": {"neighbours": "1 O at a mean 2.33 Å, 1 Al at a mean 2.54 Å and 9 Rh at a mean 2.69 Å", "Voronoi_volume_A3": 13.5}, "guest_to_neighbours_A": {"O": [2.44], "Al": [2.55], "Rh": [2.67, 2.68, 2.68, 2.69, 2.74, 2.74, 2.75, 2.8, 2.8]}, "guest_Voronoi_volume_A3": 14.4, "largest_move_of_the_host_A": 0.13, "segregation_energy_eV": -0.35}}, {"form": "in place of Rh, 3.1 Å from the plane (the roomiest site)", "such_places_per_nm2": 5.33, "r²SCAN": {"site_without_the_guest": {"neighbours": "12 Rh at a mean 2.70 Å", "Voronoi_volume_A3": 13.8}, "guest_to_neighbours_A": {"Rh": [2.72, 2.72, 2.72, 2.72, 2.72, 2.72, 2.75, 2.75, 2.75, 2.75, 2.76, 2.76]}, "guest_Voronoi_volume_A3": 14.5, "largest_move_of_the_host_A": 0.07, "guest_Bader_charge_e": 0.08, "segregation_energy_eV": -0.07}}, {"form": "in place of Rh, 3.1 Å from the plane", "such_places_per_nm2": 5.33, "r²SCAN": {"site_without_the_guest": {"neighbours": "12 Rh at a mean 2.68 Å", "Voronoi_volume_A3": 13.5}, "guest_to_neighbours_A": {"Rh": [2.7, 2.7, 2.7, 2.72, 2.72, 2.72, 2.72, 2.72, 2.72, 2.72, 2.72, 2.72]}, "guest_Voronoi_volume_A3": 14.1, "largest_move_of_the_host_A": 0.06, "guest_Bader_charge_e": 0.08, "segregation_energy_eV": -0.01}}, {"form": "in place of Rh, 3.2 Å from the plane", "such_places_per_nm2": 5.33, "r²SCAN": {"site_without_the_guest": {"neighbours": "12 Rh at a mean 2.68 Å", "Voronoi_volume_A3": 13.5}, "guest_to_neighbours_A": {"Rh": [2.7, 2.7, 2.7, 2.72, 2.72, 2.72, 2.72, 2.72, 2.72, 2.72, 2.72, 2.72]}, "guest_Voronoi_volume_A3": 14.1, "largest_move_of_the_host_A": 0.06, "guest_Bader_charge_e": 0.08, "segregation_energy_eV": 0.0}}], "lowest_form": {"segregation_energy_eV": {"r²SCAN": -0.35, "PBEsol": -0.37, "RPBE": -0.39}, "agreement": "The methods agree on the sign. In r²SCAN, PBEsol and RPBE the interface binds the guest. They span 0.04 eV, or 10% of the largest."}, "cohesion": {"method": "The cell is parted between its two materials by 13 Å of vacuum, with a dipole correction, and relaxed. The change in the work of separation is the guest's energy on the faces less that in its lowest form at the interface (Rice and Wang's measure), so a positive one strengthens it and a negative one embrittles it. This is ideal brittle parting, with no plasticity, and it matters only as far as the guest gathers there. r²SCAN relaxed 3 of the potential's forms on the faces. The two materials stay joined at the cell's second interface.", "lab_check": "This sort missed its lab check, of the sign of a guest's effect on adhesion. With the guest in the lowest form that counted on either face, r²SCAN (in some cases r²SCAN+rVV10) had the right sign in 12 of 13 cases where it lowers a measured adhesion, and in 6 of 11 where it raises one (3 of 11 before we found values on oxides' faces unsound, and stopped counting them). With the guest kept on the wire's face those were 9 of 13 and 9 of 11. Most of the measurements are loose, and a bare face can be far more reactive than a real one.", "doubts": ["Some of these results are doubtful; see the notes after them."], "with_the_guest_on_the_face_of_the_wire": {"form": "in place of Rh, 0.4 Å beyond the outermost plane of the face of Rh", "r²SCAN": {"site_without_the_guest": {"neighbours": "9 Rh at a mean 2.68 Å"}, "guest_off_that_site_A": 0.4, "guest_to_neighbours_A": {"Rh": [2.76, 2.76, 2.76, 2.76, 2.76, 2.76, 2.96, 2.96, 2.96]}, "largest_move_of_the_host_A": 0.05, "guest_Bader_charge_e": 0.04, "change_in_work_function_eV": -0.05, "segregation_energy_eV": -1.07}, "change_in_work_of_separation_eV_per_guest": {"r²SCAN": -0.72, "PBEsol": -0.67, "RPBE": -0.64}, "at_this_coverage": {"r²SCAN": {"J_m2": -0.15, "percent_of_the_clean_work": -10.7}}, "agreement": "The methods agree on the sign. In r²SCAN, PBEsol and RPBE it lowers the work of this parting, which may not be the easiest. They span 0.08 eV, or 11% of the largest."}, "with_the_guest_on_the_face_of_the_other_material": "No value is given. In this cell a guest there can trade electrons with the wire, through the second interface, which it couldn't once they were parted. ", "notes_on_the_results": {"doubts": ["In r²SCAN, on the faces, the cell without the guest is magnetic, which may be an artefact."]}}, "structure": {"about": "The lowest form at the interface, relaxed in r²SCAN, in Å, from the guest outwards. The interface is normal to z.", "cell": [[8.062, 4.655, 0.0], [-8.062, 4.655, 0.0], [0.0, 0.0, 24.9]], "atoms": "Ag 0.00 0.00 0.00; O 0.00 -0.05 2.44; Al -1.39 0.81 1.98; Rh -1.40 -2.28 -0.03; Rh 1.27 2.36 -0.03; Rh 1.26 -2.37 -0.04; Rh 2.69 0.09 -0.04; Rh 1.32 0.80 -2.26; Rh -0.03 -1.54 -2.27; Rh -1.39 0.81 -2.23; Rh -1.38 2.44 -0.01; Rh -2.80 -0.02 -0.02; O -1.35 -2.18 2.32; O 1.18 -2.32 2.32; O 1.18 2.32 2.33; O 2.67 0.14 2.33; Al 2.64 -1.52 1.92; Al 1.30 0.80 3.32; O -1.35 2.48 2.32; O -2.86 -0.01 2.32; Rh 2.65 -1.52 -2.18; Rh -2.72 -1.52 -2.20; Rh -0.04 3.12 -2.22; Al -0.05 -1.51 3.58; Al -1.38 -3.85 1.95; Al 2.64 3.13 1.95; Al -2.73 -1.53 3.30; Rh -3.99 2.31 -0.01; Rh 1.30 -3.85 -2.21; Rh 3.99 0.80 -2.22; Rh -1.38 -3.86 -2.18; Rh 1.31 -0.75 -4.39; Rh 4.05 2.31 -0.02; Rh -1.38 -0.75 -4.39; Rh -0.04 1.58 -4.39; Rh -4.07 0.80 -2.21; Al -0.04 3.13 3.56; O 1.31 -0.65 4.51; O 0.05 1.54 4.52; O -1.49 -0.80 4.51; O -3.99 2.27 2.32; O 0.04 4.60 2.32; O 4.07 2.26 2.32; Al 1.30 -3.84 3.30; Rh 5.27 -0.01 -0.01; Rh -0.04 -3.09 -4.40; Rh 2.66 1.58 -4.40; O 2.56 1.54 4.49; Al 3.98 0.80 3.56; Rh -2.73 1.58 -4.39; Rh -5.41 0.10 -0.01; O 0.04 -3.13 4.49; Al -4.08 0.80 3.56; O -2.72 1.67 4.48; Al -1.38 0.81 5.43; O 5.21 0.00 2.32; O -5.39 0.15 2.32; Rh 5.34 -1.53 -2.20; Rh 2.65 -3.08 -4.38; Rh 4.00 -0.75 -4.38; Rh -2.72 -3.08 -4.38; Rh -4.06 -0.75 -4.38; O 2.56 -3.12 4.48; Rh -5.41 -1.53 -2.18; O -2.73 -2.98 4.48; O -4.00 -0.80 4.48; Al 1.30 0.80 5.91; O 4.07 -0.80 4.49; Al 2.65 -1.52 5.43; Al 5.33 -1.52 3.30; Rh -0.04 0.03 -6.58; Al -2.72 -1.52 5.90; O -0.14 0.07 6.70; Al -1.39 -3.85 5.42; Rh 1.31 -2.30 -6.59; Rh 2.65 0.02 -6.59; Rh -1.38 -2.30 -6.59; Rh 1.31 2.35 -6.59; Rh -2.73 0.03 -6.59; Rh -1.38 2.35 -6.59; Al 1.30 -3.85 5.90; O 1.39 -2.23 6.70; O -1.37 2.25 6.70; O -2.65 0.10 6.70; O 2.67 -0.08 6.70; O -1.36 -2.41 6.70; O 1.39 2.43 6.70; Al -5.42 -1.52 5.42; Al -0.04 -1.52 7.75; O 6.59 -0.79 4.48; Rh 6.68 -0.75 -4.38; Rh 4.00 -2.30 -6.58; Rh -8.04 -0.01 -0.02; Rh -0.04 -4.63 -6.58; O 3.89 -2.26 6.69; Rh -4.07 -2.30 -6.58; Rh -6.75 -0.75 -4.38; Al 5.34 -1.52 5.90; O 3.89 2.39 6.69; O -6.75 -0.64 4.49; Al -1.38 0.80 8.00; Al -0.04 3.13 7.75; Rh 5.34 0.03 -6.58; Rh -5.41 0.02 -6.58; Al 2.65 -1.52 8.00; O -5.39 -0.08 6.69; O 5.42 0.10 6.69; Al 3.99 0.80 7.75; Al -4.07 0.80 7.75; Rh 1.31 0.80 -8.77; Rh -0.04 -1.53 -8.79; Rh -1.38 0.80 -8.79; Al -1.38 -3.85 8.00; O -1.30 -0.75 8.87; O 1.27 -0.81 8.87; O -0.07 1.65 8.87; Rh 2.65 -1.53 -8.79; Rh -2.72 -1.52 -8.77; Rh -0.04 3.13 -8.79; O -0.07 -3.01 8.87; O 2.73 1.58 8.87; O -2.76 1.51 8.87; Al 1.31 0.80 9.46; Rh 1.31 -3.85 -8.77; Rh 3.99 0.80 -8.79; Rh -1.38 -3.85 -8.79; Rh -4.07 0.80 -8.79; O 3.96 -0.68 8.87; O 1.27 3.84 8.87; O 2.73 -3.08 8.87; Al -5.41 -1.52 8.00; O -4.10 -0.68 8.87; Al -2.72 -1.52 9.46; Al 1.31 -3.85 9.46; O 7.92 0.06 6.69; Rh 5.34 -1.53 -8.77; Rh -5.41 -1.53 -8.79; O 5.30 1.52 8.87; Al 5.34 -1.52 9.46; Rh 1.31 -0.74 -10.96; Rh -0.03 1.57 -10.96; Rh -1.39 -0.75 -10.96; O 6.76 -0.75 8.87; Rh 2.64 1.57 -10.96; Rh -0.03 -3.09 -10.96; Rh -2.72 1.59 -10.96; Rh 2.64 -3.08 -10.96; Rh 4.00 -0.76 -10.96; Rh -2.72 -3.06 -10.96; Rh -4.06 -0.76 -10.96; Rh -0.05 0.02 11.78; Rh 1.31 -2.29 11.78; Rh 2.66 0.02 11.78; Rh -1.37 -2.30 11.78; Rh 1.31 2.37 11.78; Rh -1.37 2.35 11.78; Rh -2.73 0.04 11.78; Rh 3.99 -2.31 11.78; Rh 3.99 2.35 11.78; Rh 6.67 -0.75 -10.96; Rh -6.75 -0.74 -10.96; Rh 5.34 0.04 11.78; Rh -5.40 0.02 11.78; Rh 8.02 0.02 11.78"}, "notes_on_the_results": {"doubts": ["In r²SCAN, at the interface, the cell without the guest is magnetic, which may be an artefact."]}, "run_times": ["relaxations with the learned potential PET-MAD, which propose the guest's sites, 3 runs (108 to 164 atoms): 148 to 407 s each on 16 vCPUs (AMD EPYC).", "r²SCAN relaxation, 10 runs (108 to 164 atoms): 141 to 1,624 s each on 8 vCPUs (AMD EPYC, AMD EPYC 9755, Intel Xeon).", "r²SCAN single point, with a search for lower electronic states, in the DFT code, 3 runs (108 to 164 atoms): 40 to 174 s each on one H100.", "r²SCAN single point, with a search for lower electronic states, in the DFT code (108 atoms): 520 s on 16 vCPUs (Intel Xeon).", "PBEsol stresses of the perfect crystal, for its lattice, in the DFT code (1 atoms): 6 s on 16 vCPUs (AMD EPYC).", "PBEsol single point, with a search for lower electronic states, in the DFT code (108 atoms): 209 s on 16 vCPUs (AMD EPYC).", "PBEsol single point, with a search for lower electronic states, in the DFT code, 2 runs (108 to 164 atoms): 31 to 33 s each on one H200.", "RPBE stresses of the perfect crystal, for its lattice, in the DFT code (1 atoms): 5 s on 16 vCPUs (AMD EPYC).", "RPBE single point, with a search for lower electronic states, in the DFT code (108 atoms): 834 s on 16 vCPUs (Intel Xeon).", "RPBE single point, with a search for lower electronic states, in the DFT code, 4 runs (108 to 164 atoms): 22 to 61 s each on one H100.", "r²SCAN single point, with a search for lower electronic states, in the DFT code, 5 runs (164 atoms): 1,167 to 4,947 s each on 32 vCPUs (AMD EPYC, Intel Xeon).", "PBEsol single point, with a search for lower electronic states, in the DFT code (164 atoms): 404 s on 32 vCPUs (AMD EPYC).", "RPBE single point, with a search for lower electronic states, in the DFT code (164 atoms): 679 s on 32 vCPUs (Intel Xeon).", "r²SCAN relaxation (164 atoms): 21 s on one H200.", "r²SCAN relaxation, 4 runs (164 to 165 atoms): 248 to 925 s each on 16 vCPUs (AMD EPYC, Intel Xeon).", "PBEsol single point, with a search for lower electronic states, in the DFT code, 2 runs (164 atoms): 35 to 54 s each on one H100."]}